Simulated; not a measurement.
{"formula": "SiC", "space_group": "P3m1", "property": "piezoelectric response", "method": {"name": "r²SCAN, from the Berry phases and stresses of strained cells, the Born charges and the vibrations at Γ, at 0 K", "program": "dft", "known_error": "In our tests of r²SCAN on three crystals like wurtzite, d₃₃ was 2 to 20% from the measured one, and a soft crystal's coefficients, or those whose electrons' and atoms' parts largely cancel, can be much further off."}, "notes": ["The coefficients are the independent ones of one domain, in Voigt's notation, with x along a and y in the plane of a and b. e is for a held strain, and d for a free crystal. Both change sign in the inverted crystal.", "The remaining notes are on the crystal's structure and ground state.", "The gap in r²SCAN is typically 20 to 30% too narrow, by our tests."], "caution": "Some of these results are doubtful; see the notes after them.", "structure": {"cell": {"a": 3.078, "c": 67.986}, "sites": [["Si", "1a", 0, 0, 0], ["Si", "1a", 0, 0, 0.0741], ["Si", "1a", 0, 0, 0.1482], ["Si", "1a", 0, 0, 0.2963], ["Si", "1a", 0, 0, 0.3704], ["Si", "1a", 0, 0, 0.5185], ["Si", "1a", 0, 0, 0.5926], ["Si", "1a", 0, 0, 0.7408], ["Si", "1a", 0, 0, 0.8519], ["Si", "1b", "1/3", "2/3", 0.0371], ["Si", "1b", "1/3", "2/3", 0.1852], ["Si", "1b", "1/3", "2/3", 0.2593], ["Si", "1b", "1/3", "2/3", 0.4074], ["Si", "1b", "1/3", "2/3", 0.4815], ["Si", "1b", "1/3", "2/3", 0.6296], ["Si", "1b", "1/3", "2/3", 0.7037], ["Si", "1b", "1/3", "2/3", 0.7778], ["Si", "1b", "1/3", "2/3", 0.926], ["Si", "1c", "2/3", "1/3", 0.1111], ["Si", "1c", "2/3", "1/3", 0.2222], ["Si", "1c", "2/3", "1/3", 0.3333], ["Si", "1c", "2/3", "1/3", 0.4445], ["Si", "1c", "2/3", "1/3", 0.5556], ["Si", "1c", "2/3", "1/3", 0.6667], ["Si", "1c", "2/3", "1/3", 0.8148], ["Si", "1c", "2/3", "1/3", 0.8889], ["Si", "1c", "2/3", "1/3", 0.963], ["C", "1a", 0, 0, 0.0278], ["C", "1a", 0, 0, 0.1019], ["C", "1a", 0, 0, 0.176], ["C", "1a", 0, 0, 0.3241], ["C", "1a", 0, 0, 0.3982], ["C", "1a", 0, 0, 0.5463], ["C", "1a", 0, 0, 0.6204], ["C", "1a", 0, 0, 0.7686], ["C", "1a", 0, 0, 0.8797], ["C", "1b", "1/3", "2/3", 0.0649], ["C", "1b", "1/3", "2/3", 0.213], ["C", "1b", "1/3", "2/3", 0.2871], ["C", "1b", "1/3", "2/3", 0.4352], ["C", "1b", "1/3", "2/3", 0.5093], ["C", "1b", "1/3", "2/3", 0.6574], ["C", "1b", "1/3", "2/3", 0.7315], ["C", "1b", "1/3", "2/3", 0.8056], ["C", "1b", "1/3", "2/3", 0.9538], ["C", "1c", "2/3", "1/3", 0.139], ["C", "1c", "2/3", "1/3", 0.2501], ["C", "1c", "2/3", "1/3", 0.3612], ["C", "1c", "2/3", "1/3", 0.4723], ["C", "1c", "2/3", "1/3", 0.5834], ["C", "1c", "2/3", "1/3", 0.6945], ["C", "1c", "2/3", "1/3", 0.8426], ["C", "1c", "2/3", "1/3", 0.9167], ["C", "1c", "2/3", "1/3", 0.9908]], "relaxed_in": "r²SCAN", "starting_structure": "a calculated one from the Materials Project"}, "values": {"largest_longitudinal_e_C_per_m2": 0.06, "largest_longitudinal_d_pC_per_N": 0.1, "largest_shear_d_pC_per_N": 0.1, "size_of_hydrostatic_d_pC_per_N": 0.1, "largest_longitudinal_g_mV_m_per_N": 1.2, "largest_thickness_coupling_k2_percent": 0.0, "largest_shear_thickness_coupling_k2_percent": 0.0, "largest_clamped_film_e31f_C_per_m2": 0.02, "largest_harvesting_figure_GPa": 0.0, "e_C_per_m2": {"e15": 0.02, "e22": 0.01, "e31": -0.01, "e33": 0.06}, "d_pC_per_N": {"d15": 0.1, "d22": 0.0, "d31": 0.0, "d33": 0.1}, "elastic_constants_GPa": {"C11": 524, "C12": 110, "C13": 51.7, "C33": 576, "C44": 174, "C14": -6.3}}, "ground_state": {"method": "r²SCAN", "program": "dft", "energy_above_hull_meV_per_atom": 0, "magnetic_order": "none"}, "notes_on_the_results": {"notes": ["The longitudinal e is largest in size along c, at +0.06 C/m². Of that, −0.94 comes from the electrons with the atoms held, and +1.00 from the atoms' shifts, which follow the vibration at 789 cm⁻¹ (70% C and 30% Si, by kinetic energy).", "A plate's most nearly longitudinal thickness vibration has a coupling k² of under 0.1%, however the plate is cut. A shear thickness vibration's k² is under 0.1% in any cut.", "In a film that its substrate holds in the plane, the transverse coefficient e₃₁,f, which is the charge on its faces for a stretch in the plane, is up to 0.02 C/m² in size, with the film's normal along (x, y, z) = (0.00, 0.19, 0.98). The harvesting figure e₃₁,f²/ε is under 0.1 GPa.", "In size, the largest longitudinal d is 0.1 pC/N, along c. The largest voltage coefficient g of a plate with electrodes on its faces, which is d over the free crystal's permittivity, both along its normal, is 1.2 mV m/N, along c. The largest shear coefficient of any cut is 0.1 pC/N in size, with the field along (x, y, z) = (0.00, −0.96, 0.26), and the shear in a plane that contains the field. The hydrostatic coefficient, which is the polarisation that an equal pressure on all sides gives, is 0.1 pC/N in size. For a field along the polar axis, in whichever sense gives the larger result, the least of the three principal strain coefficients is 0.0 pC/N. That is no further from zero than its error of 0.8 pC/N, so its sign isn't settled.", "No total e here reaches 0.1 C/m², and two programs' values can differ by 0.02 C/m², so e and the figures that follow from it are rough."]}, "run_times": {"this_property": ["r²SCAN DFPT Γ-point phonons, permittivity and Born charges with their ground state (54 atoms, 64 k-points, further k-points of its own for the field's response): 4.0 min on 16 vCPUs (AMD EPYC).", "r²SCAN single point with Berry-phase polarisation, 5 runs (54 atoms, 64 k-points): 12 to 29 s each on 16 vCPUs (Intel Xeon), summing to 2.0 min.", "Together these used 97 vCPU-minutes."]}}